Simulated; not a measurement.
{"formula": "ZnSn2O2(PO4)2", "space_group": "Fdd2", "property": "spin–orbit splittings at the band edges", "method": {"name": "r²SCAN with spin–orbit coupling", "program": "dft", "known_error": "In our tests on 11 semiconductors with no atom heavier than tellurium, r²SCAN's split-off energies were typically 5% under the measured ones (in Carrier and Wei, arXiv:cond-mat/0403409), while its gaps are usually too narrow, and its spin splittings have had only one test against measurement (Sakano et al., arXiv:1205.3005)."}, "notes": ["The bands, and so the gap, were made self-consistent with spin–orbit coupling, with no atom moved.", "Coordinates of k are in the reciprocal axes of the conventional cell.", "The remaining notes are on the crystal's structure and ground state.", "The gap in r²SCAN is typically 20 to 30% too narrow, by our tests."], "structure": {"cell": {"a": 12.172, "b": 17.035, "c": 7.22}, "sites": [["Zn", "8a", 0, 0, 0], ["Sn", "16b", 0.1098, 0.1112, 0.3555], ["P", "16b", 0.0029, 0.2901, 0.2173], ["O", "16b", 0.0024, 0.1561, 0.5476], ["O", "16b", 0.0143, 0.4218, 0.7034], ["O", "16b", 0.0259, 0.3399, 0.3888], ["O", "16b", 0.0989, 0.229, 0.1954], ["O", "16b", 0.1034, 0.2585, 0.7362]], "relaxed_in": "r²SCAN", "starting_structure": "a calculated one from the Alexandria database"}, "values": {"r²SCAN_gap_without_the_coupling_eV": 3.52, "r²SCAN_gap_with_the_coupling_eV": 3.53, "valence_top_at": "near k = (0.5, 0, 0)", "conduction_bottom_at": "Γ", "valence_spin_splitting_meV": 1, "conduction_spin_splitting_meV": 0, "conduction_spin_splitting_coefficient_α_eV_Å": "under 0.05"}, "ground_state": {"method": "r²SCAN", "program": "dft", "energy_above_hull_meV_per_atom": 71, "magnetic_order": "none"}, "notes_on_the_results": {"notes": ["Without the coupling, neither edge is a threefold level that lies clear of the other bands, so no split-off energy is given.", "Spins at the valence edge: the band's two branches lie 1.2 meV apart. The edge is a valley away from the k-points at which time reversal makes them meet, so it has no linear coefficient.", "Spins at the conduction edge: the band's two branches lie within 1 meV of each other. Near Γ they have no splitting that is linear in k, or one with a coefficient under 0.05 eV Å. The fit gives about 0.011, which is too small to be resolved here."]}, "run_times": {"this_property": ["r²SCAN+SOC single point with band energies (30 atoms, 32 k-points, with a search for the band edges over many further k-points): 1.8 min on 16 vCPUs (AMD EPYC)."]}}